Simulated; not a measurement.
{"formula": "GeTe", "space_group": "R3m", "property": "point defect", "of": {"defect": "Te on Ge's site"}, "method": {"name": "HSE06 supercell at one k-point, with the atoms relaxed from where r²SCAN+rVV10 left them after a search in PBEsol, and corrected for its size, with r²SCAN+rVV10's changes of energy in a larger supercell of 100 atoms", "program": "VASP 6.6.1, with our DFT code for the band gap and the permittivities, our DFT code for the step to the valence-band top and the gap's change on relaxing, and pydefect 0.10.1 for the correction", "known_error": "This sort of defect wasn't checked systematically, but donors' levels deeper than 0.1 eV were 0.3 eV from measured ones on average, and anion vacancies' 0.5 eV; those tests had no larger supercell and no relaxation in the hybrid. Any check of this hybrid's levels against measurement, here or in the notes, used r²SCAN's step from the supercell's highest filled level to the valence-band top. None was repeated with the hybrid's own step, which is used here. That step is calculated in our DFT code, and is taken to be the same in VASP."}, "notes": ["Charges from +2 to 0 were calculated, in a supercell of 50 atoms whose images lie 10.8 Å apart. There, at one mean-value k-point, away from Γ, VASP relaxed eleven defect structures with PBEsol, and then, with r²SCAN+rVV10, the best at each charge that the defect held. A relaxation stops, often at its first step in the second functional, once it is predicted to gain under 4 meV more in the first or 8 meV in the second, and that gain is counted. One that runs out of steps may have up to 50 meV left. The size correction (after Kumagai and Oba) uses a static permittivity of 39 to 104 by axis.", "Only the nearest neighbours are listed, so longer bonds may be left out.", "The remaining notes are on the crystal's structure and ground state.", "A real form can lie above another if it is made at high pressure or temperature. DFT can also misrank two forms, as r²SCAN puts rutile above anatase, and hcp Co above bcc.", "Without spin–orbit coupling, a narrow gap in r²SCAN+rVV10 of a compound of Sb, Te, Hg or Tl can be too wide as well as too narrow."], "caution": "Some of these results are doubtful; see the notes after them.", "values": {"host_band_gap_eV": 0.73, "stable_charges": [2, 0], "further_charges_may_be_stable": true, "transition_levels": [{"charges": "+2/0", "above_valence_band_eV": 0.2, "below_conduction_band_eV": 0.53}]}, "structure": {"cell": {"a": 4.172, "c": 10.81}, "sites": [["Ge", "3a", 0, 0, 0], ["Te", "3a", 0, 0, 0.4677]], "relaxed_in": "r²SCAN+rVV10", "starting_structure": "a calculated one from the Materials Project"}, "ground_state": {"method": "r²SCAN+rVV10", "program": "our DFT code", "energy_above_hull_meV_per_atom": 24, "magnetic_order": "none"}, "notes_on_the_results": {"notes": ["VASP then relaxed the perfect cell and three of the defect's structures in HSE06, on the same lattice but without dispersion forces. The perfect cell's atoms moved by up to 0.01 Å, which gained 0.02 eV, and the defect's structures were given the same moves beforehand. The valence-band top is the perfect cell's highest level, moved by HSE06's own step from its k-point to the true top, and the gap of 0.7 eV is HSE06's by our DFT code. These values leave out spin–orbit coupling, which narrows the ground state's gap by 0.08 eV. The step from the perfect cell's highest filled level to the valence-band top is 0.48 eV, by two HSE06 runs in our DFT code: the relaxed perfect supercell at its one k-point, and the crystal's own cell on a k-mesh, with its atoms given that part of the supercell's moves which keeps the crystal's symmetry. Having only one k-point shifts that level, usually downwards through the exact exchange, and counting the step from it cancels that error.", "With r²SCAN+rVV10, VASP also relaxed the states that are stable or nearly so in a larger supercell, of 100 atoms whose images lie 14.0 Å apart, and corrected them likewise. That changed their energies by 0.00 eV at +2, +0.09 eV at +1 and +0.17 eV at 0. HSE06 wasn't run in that cell, and its energies at those charges are given the same changes.", "As the Fermi level rises through the gap, the defect's charge goes from +2 to 0. (+2/0) lies 0.20 eV above the valence-band top and 0.53 eV below the conduction-band bottom. It takes more than one electron at once, but there the charge +1 lies 0.03 eV higher, so near that a negative U isn't shown. No negative state was found to be stable in the gap.", "Counting from the valence-band top, the study from r²SCAN+rVV10's energies, in the same gap, has (+2/+1) at 0.21 eV; (+1/0) at 0.21 eV.", "At a charge of +2, it has 6 Te at 2.87 to 3.28 Å, where Ge had 6 Te at 2.80 to 3.24 Å. At a charge of 0, it has 6 Te at 2.97 to 3.34 Å, where Ge had 6 Te at 2.80 to 3.24 Å.", "The defect's own relaxation in HSE06 gained 0.02 eV at +2, 0.03 eV at +1 and 0.03 eV at 0.", "The following capture's numbers are only for information, and aren't settled, since one of its two states isn't counted as stable. At a charge of +2 the defect can capture an electron from the conduction-band bottom, which frees 0.50 eV. The atoms then move, by 4.2 amu^½ Å in mass-weighted distance, and give 0.28 eV to phonons, so the emission peaks at 0.22 eV. Of that relaxation, 0.03 eV is the correction for the cell's size, mostly for the ions' polarisation beyond it. The motion and its forces are only those within the cell. By the forces that set off that motion, the phonons' mean energy is 11 meV, and so the Huang–Rhys factor is 25. That makes the band 0.13 eV wide at half its height in the cold, and 0.29 eV at 300 K. The two states' parabolas cross 0.04 eV up, which is the classical barrier to capture without light. Any error in HSE06's gap passes into these energies. This capture is at the level (+2/+1), 0.22 eV above the valence-band top and 0.50 eV below the conduction-band bottom. That isn't among the levels above, since the state at a charge of +1 misses being stable by 0.03 eV where it comes nearest. In that state, with one unpaired electron and 55% of the atoms' spin on two Te, it has 6 Te at 2.94 to 3.27 Å, where Ge had 6 Te at 2.80 to 3.24 Å.", "No run was made at a negative charge, since the search stops where PBEsol shows no level of the defect's own for more electrons, so such a state isn't ruled out. That near the valence-band top, and at so high a charge, (+2/0) may not lie in the gap at all, given the error of the correction for the cell's size.", "The remaining notes are on the crystal's structure and ground state.", "The crystal lies 24 meV per atom above another structure of this formula, one from Alexandria in space group R-3m, whose strongest bonds, judged by their lengths, form layers."]}, "run_times": {"this_property": ["Our DFT code, r²SCAN single point, 2 runs (2 atoms): 4 s (9×9×9 k-mesh) and 7 s (196 k-points) on 4 vCPUs (Intel Xeon).", "Our DFT code, r²SCAN single point with band energies, 4 runs (2 atoms): from 4 s (432 k-points, bands at 45 k-points) to 12 s (432 k-points, bands at 249 k-points) on 4 vCPUs, summing to 24 s.", "Our DFT code, HSE06 single point with band energies (2 atoms, 7×7×7 k-mesh, bands at 8 k-points): 24 s on 16 vCPUs (AMD EPYC).", "Our DFT code, r²SCAN DFPT Γ-point phonons, permittivity and Born charges with their ground state (2 atoms, 9×9×9 k-mesh, 18×18×18 k-mesh for the density and further k-points of its own for the field's response): 2.0 min on 4 vCPUs (AMD EPYC).", "pydefect, finite-size charge corrections, 12 runs: 2 to 3 s each on 4 vCPUs, summing to 29 s.", "Our DFT code, HSE06 single point of the perfect supercell for the step to the valence-band top (50 atoms, 1 k-point): 28 s on 16 vCPUs (Intel Xeon).", "Our DFT code, HSE06 single point with band edges, on the relaxed atoms, for the step to the valence-band top (2 atoms, 448 k-points): 20 s on 16 vCPUs (Intel Xeon).", "Our DFT code, HSE06 single point with band edges for the step to the valence-band top (2 atoms, 448 k-points): 7 s on 16 vCPUs (Intel Xeon).", "Its runs, timed or not, include those on the perfect crystal, and the semilocal search for the defect's structures."]}}